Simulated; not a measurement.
{"formula": "C13H10N2O2", "space_group": "P-1", "property": "Bader charges", "method": {"name": "r²SCAN+rVV10, with Bader's analysis of the density", "program": "our DFT code", "known_error": "In our tests on over 100 crystals, our DFT code's and VASP's mean charges of an element differed by 0.01 e in the median, and by about 0.3 e at most, in perchlorates, where our DFT code's match a calculation with all the electrons."}, "notes": ["Sites are numbered by element in the order of the structure's list, and are given only where an element's atoms differ by 0.05 e or more.", "A Bader charge is not an oxidation state: in a salt it's usually smaller, and in an alloy it also counts how the atoms share the space.", "Our own script averages the atoms' charges, and gives any maximum of the density on a bond between two like atoms of a non-metal or metalloid to those atoms.", "The remaining notes are on the crystal's structure and ground state.", "In a crystal of molecules, the gap in r²SCAN+rVV10 was typically 35 to 45% narrower than by G₀W₀ in our tests."], "values": {"mean_charges_e": {"C": 0.28, "H": 0.15, "O": -1.24, "N": -1.29}, "charges_of_unlike_sites_e": {"C1": -0.03, "C2": 0.01, "C3": 0.08, "C4": -0.06, "C5": 0.0, "C6": -0.04, "C7": 0.56, "C8": -0.03, "C9": -0.02, "C10": 0.93, "C11": -0.03, "C12": 0.57, "C13": 1.66, "H1": 0.08, "H2": 0.09, "H3": 0.13, "H4": 0.05, "H5": 0.07, "H6": 0.15, "H7": 0.08, "H8": 0.1, "H9": 0.07, "H10": 0.64, "N1": -1.31, "N2": -1.26}, "mean_basin_volumes_Å3": {"C": 10.1, "H": 5.7, "O": 17.1, "N": 19.0}}, "structure": {"cell": {"a": 7.314, "b": 7.349, "c": 11.29, "alpha": 87.39, "beta": 77.66, "gamma": 62.1}, "sites": [["C", "2i", 0.0444, 0.2927, 0.1286], ["C", "2i", 0.0758, 0.2168, 0.7944], ["C", "2i", 0.0824, 0.2857, 0.6772], ["C", "2i", 0.0791, 0.7998, 0.6744], ["C", "2i", 0.1018, 0.6294, 0.3685], ["C", "2i", 0.1222, 0.1247, 0.3495], ["C", "2i", 0.1156, 0.7653, 0.1397], ["C", "2i", 0.1172, 0.7167, 0.7854], ["C", "2i", 0.2458, 0.2183, 0.1526], ["C", "2i", 0.2752, 0.2685, 0.6037], ["C", "2i", 0.2839, 0.1341, 0.2636], ["C", "2i", 0.2852, 0.617, 0.295], ["C", "2i", 0.4223, 0.2268, 0.0631], ["H", "2i", 0.0143, 0.3587, 0.0428], ["H", "2i", 0.1032, 0.5759, 0.4591], ["H", "2i", 0.1307, 0.8192, 0.0489], ["H", "2i", 0.1549, 0.0564, 0.4347], ["H", "2i", 0.2066, 0.8055, 0.6072], ["H", "2i", 0.2148, 0.1481, 0.8333], ["H", "2i", 0.2711, 0.664, 0.8066], ["H", "2i", 0.4303, 0.5537, 0.3281], ["H", "2i", 0.4401, 0.0787, 0.2819], ["H", "2i", 0.5004, 0.3179, 0.9069], ["O", "2i", 0.3691, 0.3191, 0.9633], ["O", "2i", 0.3983, 0.8457, 0.9188], ["N", "2i", 0.2924, 0.6834, 0.1828], ["N", "2i", 0.4303, 0.2545, 0.5424]], "relaxed_in": "r²SCAN+rVV10", "starting_structure": "a measured one from the Crystallography Open Database"}, "ground_state": {"method": "r²SCAN+rVV10", "program": "our DFT code", "energy_above_hull_meV_per_atom": 234, "magnetic_order": "none"}, "notes_on_the_results": {"notes": ["The remaining notes are on the crystal's structure and ground state.", "Its volume ends 10% smaller than in the measured structure from which it began. The calculation leaves out thermal and zero-point expansion."]}, "run_times": {"this_property": ["Our DFT code, r²SCAN+rVV10 single point with Bader charges (54 atoms, 75 k-points): 23 s on 16 vCPUs (AMD EPYC)."]}}